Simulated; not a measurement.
{"formula": "Ba3ScSb3", "space_group": "P2_1/c", "property": "band gap under pressure", "method": {"name": "r²SCAN+rVV10, from cells of slightly less and more volume with the shape and atoms relaxed, at 0 K", "program": "dft", "known_error": "In our tests of r²SCAN on nine mostly stiff crystals without moments, the gap's dE/d ln V was on average 1.0 eV from the measured one and its dE/dP 7 meV per GPa, though a soft crystal's error per GPa can be many times that."}, "notes": ["The slopes leave out spin–orbit coupling, which can change them.", "The remaining notes are on the crystal's structure and ground state.", "The gap in r²SCAN+rVV10 is typically 20 to 30% too narrow, by our tests."], "structure": {"cell": {"a": 9.746, "b": 8.628, "c": 13.705, "beta": 99.29}, "sites": [["Ba", "4e", 0.0961, 0.2357, 0.0835], ["Ba", "4e", 0.2156, 0.7381, 0.2232], ["Ba", "4e", 0.4028, 0.178, 0.8808], ["Sc", "4e", 0.3234, 0.5806, 0.9616], ["Sb", "4e", 0.1054, 0.074, 0.3415], ["Sb", "4e", 0.2462, 0.6113, 0.4932], ["Sb", "4e", 0.4367, 0.0774, 0.6385]], "relaxed_in": "r²SCAN+rVV10", "starting_structure": "a calculated one from the Alexandria database"}, "values": {"gap_slope_with_pressure_meV_per_GPa": -36.6, "gap_slope_with_log_volume_eV": 1.12, "least_direct_gap_slope_with_log_volume_eV": 1.03, "hydrostatic_bulk_modulus_GPa": 30.6}, "ground_state": {"method": "r²SCAN+rVV10", "program": "dft", "energy_above_hull_meV_per_atom": 0, "band_gap_eV": 1.29, "band_gap_with_spin_orbit_eV": 1.26, "magnetic_order": "none"}, "notes_on_the_results": {"notes": ["With 2% less and more volume (steps of 0.02 in ln V), and the shape and atoms relaxed, the pressure changes by +0.64 and −0.58 GPa, which is a bulk modulus of 30.6 GPa. Each 1% of volume changes a by 0.30%, b by 0.38% and c by 0.30%, and the angles too.", "The r²SCAN+rVV10 gap changes by −23 meV when squeezed and by +22 meV when stretched, so dE/d ln V is 1.12 eV and dE/dP is −36.6 meV per GPa.", "The least direct gap changes by −21 meV when squeezed and by +20 meV when stretched, so its dE/d ln V is 1.03 eV and its dE/dP is −33.8 meV per GPa."]}, "run_times": {"this_property": ["r²SCAN+rVV10 relaxation in a fixed cell, 7 runs (28 atoms, 36 k-points): from 53 s (3 steps) to 1.9 min (4 steps) on 16 vCPUs (Intel Xeon), summing to 9.8 min.", "r²SCAN+rVV10 single point with band energies, 3 runs (28 atoms, bands at 36 k-points): from 42 s (8 k-points) to 1.7 min (12 k-points) on 16 vCPUs (Intel Xeon), summing to 3.2 min.", "Together these used 3.5 vCPU-hours."]}}